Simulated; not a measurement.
{"formula": "KNd2CuS4", "space_group": "Cmcm", "property": "band gap", "method": {"name": "HSE06, without phonons or spin–orbit coupling", "program": "our DFT code", "known_error": "In our tests on 80 compounds of Cu or Ag, HSE06 missed the measured gap by 0.35 eV on average, and was usually too narrow."}, "notes": ["Real 4f levels can lie within the gap, and absorb light below it.", "Coordinates of k are in the reciprocal axes of the conventional cell.", "The remaining notes are on the crystal's structure and ground state.", "Nd is calculated as trivalent, with its 4f electrons held in the core, so their moment and levels are left out. Its PAW file is pslibrary's, regenerated with an added f projector that was set by agreement with VASP."], "structure": {"cell": {"a": 4.067, "b": 13.876, "c": 14.003}, "sites": [["K", "4c", 0, 0.1068, 0.25], ["Nd", "8f", 0, 0.3652, 0.0622], ["Cu", "4c", 0, 0.8371, 0.25], ["S", "4a", 0, 0, 0], ["S", "4c", 0, 0.4294, 0.25], ["S", "8f", 0, 0.2634, 0.6159]], "relaxed_in": "r²SCAN", "starting_structure": "a measured one from the Crystallography Open Database"}, "values": {"band_gap_eV": 1.8, "gap_type": "indirect", "valence_top_at": "Γ", "conduction_bottom_at": "zone-boundary point k = (0, 1, 0)", "least_direct_gap_eV": 1.89, "least_direct_gap_at": "zone-boundary point k = (0, 1, 0)"}, "ground_state": {"method": "r²SCAN", "program": "our DFT code", "energy_above_hull_meV_per_atom": 0, "band_gap_eV": 1.06, "magnetic_order_without_4f_moments": "none"}, "run_times": {"this_property": ["Our DFT code, HSE06 single point with band energies (16 atoms, 40 k-points, bands at 2 k-points): 2.1 min on 32 vCPUs (AMD EPYC)."]}}